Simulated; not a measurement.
{"formula": "RbCaCrCl6", "space_group": "P-31c", "property": "band gap", "method": {"name": "HSE06, without phonons or spin–orbit coupling", "program": "dft", "known_error": "In our tests on 44 magnetic insulators of 3d metals, HSE06 missed the measured gap, mostly an edge of absorption, by 0.7 eV on average, and was usually too wide."}, "notes": ["HSE06's band edges were sought on its k-mesh, at points where the ground state's bands lie at or near their edges, and where its own levels pointed to a narrower gap. So a place that symmetry doesn't fix is usually taken from those bands, and is only rough.", "Excitations within a partly filled d shell can absorb light far below this gap.", "Coordinates of k are in the reciprocal axes of the conventional cell.", "The remaining notes are on the crystal's structure and ground state.", "r²SCAN+U+rVV10 can choose the wrong magnetic order, or give one to a crystal that really has none."], "caution": "The crystal's structure or ground state is in some doubt; see the notes after the results.", "values": {"band_gap_eV": 4.33, "gap_type": "direct", "valence_top_at": "near k = (0.6, −0.28, 0.41)", "conduction_bottom_at": "near k = (0.6, −0.28, 0.41)", "least_direct_gap_eV": 4.33, "sizes_of_the_largest_moments_within_atomic_spheres_μB": {"Cr": 2.78}}, "structure": {"cell": {"a": 6.674, "c": 13.918}, "sites": [["Rb", "2b", 0, 0, 0], ["Ca", "2c", "1/3", "2/3", 0.25], ["Cr", "2d", "2/3", "1/3", 0.25], ["Cl", "12i", 0.0397, 0.3865, 0.6501]], "relaxed_in": "r²SCAN+U+rVV10 (U = 1 eV on Cr)", "starting_structure": "a calculated one from the Alexandria database"}, "ground_state": {"method": "r²SCAN+U+rVV10", "program": "dft", "energy_above_hull_meV_per_atom": 45, "band_gap_eV": 3.08, "magnetic_order": "ferromagnetic", "kind_of_order_is_decided_in_this_method": false}, "notes_on_the_results": {"notes": ["Both edges belong to the majority spin.", "The conduction bands are as low at M, to within 0.01 eV.", "The remaining notes are on the crystal's structure and ground state.", "The magnetic order is undecided, since the lowest states are too close to rank with confidence."]}, "run_times": {"this_property": ["HSE06 single point with band energies (18 atoms, 12 k-points, bands at 4 k-points, spin-polarised): 40 s on 16 vCPUs (AMD EPYC)."]}}